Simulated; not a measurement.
{"formula": "Fe2NiIr", "space_group": "I4/mmm", "property": "optical response and colour of a metal", "method": {"name": "r²SCAN", "program": "dft", "known_error": "In our tests on 21 metals, its reflectance near 633 nm missed the measured one by 4 percentage points in the median, but by 19 to 28 in copper, TiN and AuAl₂, and in an earlier test by 38 in VN."}, "notes": ["The spectrum is that of independent particles, without local fields or spin–orbit coupling. The free electrons' damping isn't calculated, but taken as 0.1 eV. The transitions between bands are smeared by 0.1 eV, and their lifetimes, which would smooth peaks and dips, are left out.", "A reflectance is a flat surface's at normal incidence, and the colour is that of its mirror reflection in daylight. They and ε are means over polarisations. The film is free-standing and has that mean ε, and the sunlight is AM1.5G. The sphere is far smaller than the wavelength, and a value for a range is a mean over photon energy.", "These are the figures of the magnetic order that is given, and can change much with that order. The plasma energy and colour can be far off if the moments are false.", "The lowest plasmon is taken as the first energy at which ε₁ rises through zero with an ε₂ under 2, or under 5 if that zero is sharp. The strongest peak of energy loss can lie far higher. Over 8 eV ε₁ often grazes zero, so the plasmon can be many eV wide, and another zero could have counted. Its energy hasn't been tested against measurement.", "The remaining notes are on the crystal's structure and ground state.", "r²SCAN puts the magnetic metals Cr, Fe and Co too low in energy beside many of their compounds, so one that has been made can seem unstable, most of all where that element is among its competing phases.", "r²SCAN can give a metal moments that are too large, or that the real one lacks, and can choose the wrong order."], "caution": "The crystal's structure or ground state is in some doubt; see the notes after the results.", "structure": {"cell": {"a": 3.77, "c": 6.936}, "sites": [["Fe", "4d", 0, 0.5, 0.25], ["Ni", "2a", 0, 0, 0], ["Ir", "2b", 0, 0, 0.5]], "relaxed_in": "r²SCAN", "starting_structure": "a calculated one from the Alexandria database"}, "values": {"unscreened_plasma_energy_of_free_electrons_eV": 4.26, "least_unscreened_plasma_energy_over_polarisations_eV": 3.41, "polarisation_of_plasmon_and_onset": "along c", "lowest_plasmon_eV": 23.95, "interband_onset_eV": null, "reflectance_percent": {"450 nm": 68, "550 nm": 67, "633 nm": 67, "650 nm": 66}, "permittivity_at_633_nm": {"ε1": 2.6, "ε2": 51}, "interband_ε2": {"0.5 eV": 20, "0.75 eV": 39, "1 eV": 52, "1.25 eV": 43, "1.5 eV": 39, "2 eV": 48, "3 eV": 21, "5 eV": 6.7}, "colour_CIELAB": {"L*": 85, "a*": 0, "b*": -1, "C*": 1}, "sunlight_absorbed_by_an_opaque_piece_percent": 35, "daylight_through_a_10_nm_film_percent": 9, "width_of_hyperbolic_range_eV": 0.0, "absorption_of_a_small_sphere_in_water_um2_per_um3": {"400 to 700 nm": 7.6, "700 to 1350 nm": 2.8}, "mean_interband_ε2_from_800_to_2500_nm": 41}, "ground_state": {"method": "r²SCAN", "program": "dft", "energy_above_hull_meV_per_atom": 57, "magnetic_order": "antiferromagnetic"}, "notes_on_the_results": {"notes": ["The free electrons' plasma energy is 4.26 eV (3.4 across c and 5.6 along c). The plasmon is given for light polarised along c, where the crystal conducts best. That polarisation's ε₁ first rises through zero at 0.74 eV, but with an ε₂ of 30 that is too damped to count as a plasmon. The lowest zero that is sharp, or has little loss, is the plasmon at 23.95 eV.", "Up to 8 eV, the mean ε₂ of the transitions between bands has local peaks of 53 at 1.0 eV and 52 at 1.9 eV. For light polarised along c, the ε₂ of the transitions between bands is already over 1 at 0.3 eV, the lowest energy that is looked at, so no onset is given. A clear window, in which it stays under 1 just above the plasmon, is looked for only where the plasmon lies under 5 eV.", "The absorption of a small sphere of it in water has no strong, clear peak between 0.5 and 5 eV, but rises to 77 μm² per μm³ by 5 eV. The sphere's plasmon needs ε₁ near −3.5 and a small ε₂.", "From 0.42 eV to 0.73 eV, ε₁ is negative for one polarisation and positive for another, and that is the widest of several such stretches. But to count as hyperbolic it has to be larger in size than ε₂ in both, and no such range is 0.05 eV wide. Within that stretch it comes nearest at 0.59 eV, where ε is 35 + 37i across c and −30 + 30i along c.", "The remaining notes are on the crystal's structure and ground state.", "Against the structure on which the magnetic orders were first compared, the lowest one's relaxation strains the crystal by up to 2.6%."]}, "run_times": {"this_property": ["r²SCAN single point with independent-particle optics (4 atoms, 4,608 k-points, 2,304-point k-mesh for the optics, 71 bands, k·p interpolation between the k-points, spin-polarised): 6.8 min on 4 vCPUs (Intel Xeon)."]}}